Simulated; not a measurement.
{"formula": "Sc4SnBiTe2", "space_group": "P2/m", "property": "electric field gradients and quadrupole couplings", "method": {"name": "r²SCAN+rVV10", "program": "dft", "known_error": "In our tests on 74 crystals, 83 quadrupole couplings of various elements lay typically 10% from the measured ones, and within 25% four times in five, though small ones can be far off."}, "notes": ["The gradients are for atoms at rest. Vzz is the tensor's principal value of largest size. A coupling is the size of eQVzz/h, for the isotope's tabulated quadrupole moment Q (Stone, IAEA, INDC(NDS)-0833, 2021, and for Bi arXiv:2503.19488). A site's number counts its element's sites in the structure's order. The gradients are calculated with harder PAW data than usual, which can change the gradients at elements other than Bi by about a tenth.", "Spin–orbit coupling is left out, which can move the gradients at and beside Sn, Bi and Te. In our tests it moved some heavy elements' by next to nothing, and Bi's in Bi₂Se₃ by over half."], "caution": "Some of these results are doubtful; see the notes after them.", "structure": {"cell": {"a": 7.23, "b": 4.163, "c": 7.242, "beta": 109.29}, "sites": [["Sc", "2m", 0.2456, 0, 0.7583], ["Sc", "2n", 0.2403, 0.5, 0.2389], ["Sn", "1a", 0, 0, 0], ["Bi", "1e", 0.5, 0.5, 0], ["Te", "1f", 0, 0.5, 0.5], ["Te", "1g", 0.5, 0, 0.5]], "relaxed_in": "r²SCAN+rVV10", "starting_structure": "a calculated one from the Alexandria database"}, "values": {"sites": {"Sc1": {"Vzz_1e21_V_per_m2": -0.71, "asymmetry": 0.06, "isotope": "45Sc", "quadrupole_coupling_size_MHz": 3.79, "highest_NQR_line_MHz": 0.813}, "Sc2": {"Vzz_1e21_V_per_m2": 0.64, "asymmetry": 0.36, "isotope": "45Sc", "quadrupole_coupling_size_MHz": 3.39, "highest_NQR_line_MHz": 0.716}, "Sn": {"Vzz_1e21_V_per_m2": -0.54, "asymmetry": 0.47}, "Bi": {"Vzz_1e21_V_per_m2": 0.94, "asymmetry": 0.74, "Vzz_axis": "at 45° to its shortest bond (to Sc)", "isotope": "209Bi", "quadrupole_coupling_size_MHz": 9.57, "highest_NQR_line_MHz": 1.52}, "Te1": {"Vzz_1e21_V_per_m2": -1.09, "asymmetry": 0.84}, "Te2": {"Vzz_1e21_V_per_m2": 1.63, "asymmetry": 0.59}}}, "ground_state": {"method": "r²SCAN+rVV10", "program": "dft", "energy_above_hull_meV_per_atom": 26, "magnetic_order": "none"}, "notes_on_the_results": {"notes": ["At Bi, a coarser mesh of k-points changes the gradient by 10%.", "By Löwdin's projections, Bi's p orbital along the axis of Vzz holds 1.36 electrons, and the two across it 1.35 each on average. These counts move charge from anions to cations, so they compare only between sites with like neighbours, and to about 0.03 electron. In our tests an imbalance of under 0.2 electron followed the gradient poorly.", "At Sc1, Sc2, Sn, Te1 and Te2, a coarser mesh of k-points may change the gradient by up to a quarter, or by 0.04 × 10²¹ V/m² where it is small.", "Where the asymmetry is near 1, Vzz's sign and axis say little."]}, "run_times": {"this_property": ["r²SCAN+rVV10 single point with electric field gradients, 2 runs (8 atoms, 800 eV cutoff): 47 s (972 k-points) and 1.9 min (1,920 k-points) on 16 vCPUs (AMD EPYC).", "r²SCAN+rVV10 single point (8 atoms, 420 k-points): 15 s on 16 vCPUs (AMD EPYC).", "Together these used 46 vCPU-minutes."]}}